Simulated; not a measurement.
{"formula": "BaY2Si2O7F2", "space_group": "P-1", "property": "point defect", "of": {"defect": "V on Y's site", "site_is_one_of": [["Y", "2i", 0.1729, 0.2017, 0.624], ["Y", "2i", 0.3166, 0.1948, 0.9559]]}, "method": {"name": "HSE06 supercell at one k-point, with the atoms held where r²SCAN left them after a search in PBEsol, and corrected for its size", "program": "VASP 6.6.1, with our DFT code for the band gap and the permittivities, and pydefect 0.10.1 for the correction", "known_error": "Twelve levels of V to Ni in five semiconductors, none an oxide or halide, lay 0.2 eV too near the valence band on average and up to 0.75."}, "notes": ["Charges from +2 to −2 were calculated, in a supercell of 84 atoms whose images lie 10.0 Å apart. There, at one mean-value k-point, away from Γ, VASP relaxed 28 defect structures with PBEsol, and then, with r²SCAN, the best at each charge that the defect held. A relaxation stops, often at its first step in the second functional, once it is predicted to gain under 4 meV more in the first or 8 meV in the second, and that gain is counted. One that runs out of steps may have up to 50 meV left. The size correction (after Kumagai and Oba) uses a static permittivity of 9.1 to 10.8 by axis.", "VASP then ran HSE06 on five of the defect's structures and on the perfect cell, with the atoms held. Those are the states that were stable in r²SCAN or might become so, with any other spin that lay lowest in PBEsol but that neither of the two could hold, and the hybrid hasn't tested any other charge. The valence-band top is the perfect cell's highest level, moved by r²SCAN's step from its k-point to the true top, and the gap of 6.9 eV is HSE06's by our DFT code.", "Only the nearest neighbours are listed, so longer bonds may be left out.", "The remaining notes are on the crystal's structure and ground state.", "The gap in r²SCAN is typically 20 to 30% too narrow, by our tests."], "caution": "Some of these results are doubtful; see the notes after them.", "values": {"host_band_gap_eV": 6.93, "stable_charges": [2, 1, 0, -1], "transition_levels": [{"charges": "+2/+1", "above_valence_band_eV": 0.48, "below_conduction_band_eV": 6.45}, {"charges": "+1/0", "above_valence_band_eV": 1.83, "below_conduction_band_eV": 5.1}, {"charges": "0/-1", "above_valence_band_eV": 3.96, "below_conduction_band_eV": 2.97}]}, "structure": {"cell": {"a": 5.168, "b": 6.842, "c": 11.744, "alpha": 92.96, "beta": 102.14, "gamma": 111.48}, "sites": [["Ba", "2i", 0.094, 0.3803, 0.2497], ["Y", "2i", 0.1729, 0.2017, 0.624], ["Y", "2i", 0.3166, 0.1948, 0.9559], ["Si", "2i", 0.2722, 0.9321, 0.218], ["Si", "2i", 0.372, 0.7516, 0.5656], ["O", "2i", 0.0215, 0.2737, 0.7909], ["O", "2i", 0.1272, 0.8534, 0.5558], ["O", "2i", 0.1722, 0.0587, 0.1168], ["O", "2i", 0.2942, 0.554, 0.6399], ["O", "2i", 0.3171, 0.0689, 0.3476], ["O", "2i", 0.4253, 0.7027, 0.4395], ["O", "2i", 0.448, 0.1183, 0.7846], ["F", "2i", 0.2862, 0.8261, 0.9457], ["F", "2i", 0.346, 0.4817, 0.0705]], "relaxed_in": "r²SCAN", "starting_structure": "a measured one from the Crystallography Open Database"}, "ground_state": {"method": "r²SCAN", "program": "our DFT code", "energy_above_hull_meV_per_atom": 0, "magnetic_order": "none"}, "notes_on_the_results": {"notes": ["As the Fermi level rises through the gap, the defect's charge goes from +2 to +1, then 0, then −1. (+2/+1) lies 0.48 eV above the valence-band top and 6.45 eV below the conduction-band bottom. (+1/0) lies 1.83 eV above the valence-band top and 5.10 eV below the conduction-band bottom. (0/−1) lies 3.96 eV above the valence-band top and 2.97 eV below the conduction-band bottom.", "Counting from the valence-band top, the study from r²SCAN's energies, in the same gap, has (+2/+1) at 1.17 eV; (+1/0) at 2.25 eV; (0/−1) at 4.09 eV.", "At a charge of +2, it has 6 O at 1.82 to 2.19 Å, where Y had 7 O at 2.24 to 2.63 Å (of which 1 O is now 3.32 Å away), and one O atom has moved 0.8 Å towards the defect's site. At a charge of +1, with one unpaired electron and 91% of the atoms' spin on one V, it has 6 O at 1.83 to 2.28 Å, where Y had 7 O at 2.24 to 2.63 Å (of which 1 O is now 3.27 Å away), and 2 O atoms have moved 0.6 to 0.7 Å towards the defect's site. At a charge of 0, with two unpaired electrons and 99% of the atoms' spin on one V, it has 6 O at 1.97 to 2.23 Å, where Y had 7 O at 2.24 to 2.63 Å (of which 1 O is now 2.96 Å away). At a charge of −1, with three unpaired electrons and 99% of the atoms' spin on one V, it has 6 O at 2.09 to 2.34 Å, where Y had 7 O at 2.24 to 2.63 Å (of which 1 O is now 3.00 Å away).", "It didn't settle on every site, so a lower one may have been missed. Where V has a partly filled d or f shell, its levels are less sure, since its structures and spins come from semilocal functionals, and a hybrid too can misplace such a shell.", "HSE06 often makes so wide a gap too narrow, by a few tenths of an eV or, in the widest, by over 2 eV, so levels may lie further from one edge or both than is given, and one just inside the true gap may be missed."]}, "run_times": {"this_property": ["Our DFT code, r²SCAN single point (28 atoms, 30 k-points): 21 s on 4 vCPUs (Intel Xeon Platinum 8488C).", "Our DFT code, HSE06 single point with band energies (28 atoms, 18 k-points, bands at 1 k-point): 2.9 min on 16 vCPUs (AMD EPYC).", "Our DFT code, r²SCAN single point with band energies (28 atoms, 72 k-points, bands at 4 k-points): 14 s on 16 vCPUs (AMD EPYC).", "Our DFT code, r²SCAN DFPT Γ-point phonons, permittivity and Born charges with their ground state (28 atoms, 30 k-points, further k-points of its own for the field's response): 90 s on 16 vCPUs (AMD EPYC).", "pydefect, finite-size charge corrections, 28 runs: 2 to 3 s each on 4 vCPUs, summing to 65 s.", "Its runs, timed or not, include those on the perfect crystal, and the semilocal search for the defect's structures."]}}